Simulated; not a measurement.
{"formula": "LaRhAuGe2", "space_group": "P4/nmm", "property": "electric field gradients and quadrupole couplings", "method": {"name": "r²SCAN", "program": "dft", "known_error": "These runs use's own PAW data, which differ from the ground state's."}, "notes": ["The gradients are for atoms at rest. Vzz is the tensor's principal value of largest size. A coupling is the size of eQVzz/h, for the isotope's tabulated quadrupole moment Q (Stone, IAEA, INDC(NDS)-0833, 2021). A site's number counts its element's sites in the structure's order.", "Spin–orbit coupling is left out, which can move the gradients at and beside Au. In our tests it moved some heavy elements' by next to nothing, and Bi's in Bi₂Se₃ by over half."], "caution": "Some of these results are doubtful; see the notes after them.", "structure": {"origin_choice": 2, "cell": {"a": 4.424, "c": 10.107}, "sites": [["La", "2c", 0.25, 0.25, 0.2552], ["Rh", "2c", 0.25, 0.25, 0.6116], ["Au", "2a", 0.75, 0.25, 0], ["Ge", "2b", 0.75, 0.25, 0.5], ["Ge", "2c", 0.25, 0.25, 0.8492]], "relaxed_in": "r²SCAN", "starting_structure": "a calculated one, made by putting other elements into a structure from the Materials Project or the Crystallography Open Database and relaxing it with the learned potential PET-OMat"}, "values": {"sites": {"La": {"Vzz_1e21_V_per_m2": 2.76, "asymmetry": 0.0, "isotope": "139La", "quadrupole_coupling_size_MHz": 13.7, "highest_NQR_line_MHz": 2.95}, "Rh": {"Vzz_1e21_V_per_m2": null}, "Au": {"Vzz_1e21_V_per_m2": -7.33, "asymmetry": 0.0, "Vzz_axis": "along c", "isotope": "197Au", "quadrupole_coupling_size_MHz": 96.9, "highest_NQR_line_MHz": 48.5}, "Ge1": {"Vzz_1e21_V_per_m2": -4.53, "asymmetry": 0.0, "isotope": "73Ge", "quadrupole_coupling_size_MHz": 21.5, "highest_NQR_line_MHz": 3.58}, "Ge2": {"Vzz_1e21_V_per_m2": -1.07, "asymmetry": 0.0, "isotope": "73Ge", "quadrupole_coupling_size_MHz": 5.08, "highest_NQR_line_MHz": 0.847}}}, "ground_state": {"method": "r²SCAN", "program": "dft", "energy_above_hull_meV_per_atom": 0, "magnetic_order": "none"}, "notes_on_the_results": {"notes": ["In 10²¹ V/m², Vzz comes out as −0.5 (asymmetry 0.00) at Rh. That isn't given as a value, since it changes much with the k-points.", "By Löwdin's projections in the DFT code, Au's d orbitals hold 9.60 electrons, and dxy + dx²−y² − (dxz + dyz)/2 − dz² is +0.04, with z along the axis of Vzz. These counts move charge from anions to cations, so they compare only between sites with like neighbours, and to about 0.03 electron. A positive imbalance makes Vzz more positive, but uneven p orbitals, which aren't counted, often outweigh it.", "The gradient at Au is less sure than the known error says. Those of linear gold(I) were 11 to 38% too small, and those of square-planar gold(III) up to 1.9 mm/s off, most of all where the measured one is near zero.", "At La, Ge1 and Ge2, a coarser mesh of k-points may change the gradient by up to a quarter, or by 0.04 × 10²¹ V/m² where it is small."]}, "run_times": {"this_property": ["r²SCAN single point with electric field gradients (10 atoms, 2,028 k-points): 2.9 min on 4 vCPUs (Intel Xeon).", "r²SCAN single point with electric field gradients on a coarser k-mesh as a check (10 atoms, 968 k-points): 61 s on 4 vCPUs (Intel Xeon).", "r²SCAN single point (10 atoms, 432 k-points): 31 s on 4 vCPUs (AMD EPYC).", "Together these used 18 vCPU-minutes."]}}